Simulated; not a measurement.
{"formula": "Zn2ZrF8", "space_group": "C2/m", "property": "orbital make-up of the electronic states", "method": {"name": "r²SCAN, with Löwdin's projections of the states", "program": "our DFT code", "known_error": "In our tests on 61 crystals, our DFT code and VASP agreed within 0.05 eV on a centre and 1 point on a share nine times in ten, but another choice of orbitals often changes a share by 10 to 60% of itself, and typically moves a centre by 0.1 eV, or by 0.3 for an early metal's d and 0.7 for a metal's p."}, "notes": ["Our DFT code projects the states on free atoms' orbitals, made orthogonal by Löwdin's method, and our own script averages over energy, so counts and shares are approximate.", "A shell's centre is the mean energy of the middle 80% of its filled states, over all its element's atoms, and its marks are the means around their 10% and 90% points. Its count includes its share of the bonds, so a formally empty shell has one too.", "What a shell has below the lowest energy that is counted, as in the 2s bands of N, O and F, is left out, so its count can be short.", "In our tests against measurement (in arXiv:1505.05245 and arXiv:2007.11150), r²SCAN put the d states of Zn and Cd 1.6 to 3.2 eV too high.", "Energies are from the valence-band top, and states are counted down to −12 eV, or −17 for Zn 3d. A shell may have gaps between its marks, so its centre is a mean and needn't be a level. Weight in a distant band can pull a mark far out, and the centre too.", "The shares of the highest filled and the lowest empty state are means over any states that are degenerate with them. Those within 0.3 eV can differ, since a flatter band nearby can outweigh that state.", "The rest of the states lies in shells that aren't named, such as most elements' outer s, or in no orbital, as between the atoms. At the lowest empty state it is so large that the named shells are a poor description. Most metals' empty p shells aren't projected on, so their neighbours' counts and shares take in part of that weight.", "The remaining notes are on the crystal's structure and ground state.", "The gap of a halide in r²SCAN is typically 25 to 35% too narrow, by our tests."], "structure": {"cell": {"a": 9.373, "b": 6.984, "c": 4.269, "beta": 93.48}, "sites": [["Zn", "4i", 0.3813, 0, 0.7248], ["Zr", "2a", 0, 0, 0], ["F", "4i", 0.1735, 0, 0.7431], ["F", "4i", 0.4041, 0, 0.2419], ["F", "8j", 0.1009, 0.2109, 0.2482]], "relaxed_in": "r²SCAN", "starting_structure": "a calculated one from the Alexandria database"}, "values": {"filled_shells": {"Zn 3d": {"electrons_per_atom": 10.0, "centre_eV": -2.74, "lower_mark_eV": -4.4, "upper_mark_eV": -0.7}, "Zr 4d": {"electrons_per_atom": 1.5, "centre_eV": -3.66, "lower_mark_eV": -5.1, "upper_mark_eV": -1.9}, "F 2p": {"electrons_per_atom": 5.7, "centre_eV": -2.5, "lower_mark_eV": -4.5, "upper_mark_eV": -0.8}}, "shares_within_0.3_eV_of_the_valence_band_top_percent": {"F 2p": 62, "Zn 3d": 37, "the rest": 1}, "shares_within_0.3_eV_of_the_conduction_band_bottom_percent": {"Zr 4d": 55, "F 2p": 10, "the rest": 35}, "shares_of_the_highest_filled_state_percent": {"F 2p": 63, "Zn 3d": 36, "the rest": 1}, "shares_of_the_lowest_empty_state_percent": {"Zr 4d": 42, "F 2p": 8, "the rest": 50}}, "ground_state": {"method": "r²SCAN", "program": "our DFT code", "energy_above_hull_meV_per_atom": 71, "magnetic_order": "none"}, "run_times": {"this_property": ["Our DFT code, r²SCAN single point with density of states (11 atoms, 150 k-points, 1,300-point k-mesh for the density of states): 16 s on 16 vCPUs (AMD EPYC)."]}}